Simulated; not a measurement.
{"series": "Core levels of the products of the adsorption of compounds of Al on bare Si(100), with buckled dimers (p(2×2))", "what_changes": "the ligands", "about": "These values are gathered from the members' own records, and the series may have further members that aren't given here. A pair of members is compared in the methods that have both. The methods disagree on it if two put it in opposite orders, each by more than any stated margin, and it's otherwise too close to tell if one is within that margin. Signs are counted likewise. A percentage is null where the mean size is within the margin. Agreement between methods doesn't show that they're right.", "quantities": [{"quantity": "Al 2p3/2 binding energy from the clean face's vacuum level, in eV", "methods_and_checks": ["Plane-wave PAW DFT in VASP 6.6.1, as the difference of total energies with and without a core hole, corrected on a surface for the hole's periodic images. Each functional takes the same structure, which r²SCAN+rVV10 in our DFT code relaxed, mostly from a learned potential's proposal. Each element's binding energies are tied to one measured line, so the functionals' agreement on their size shows little, and it's their changes between members that test them. The runs have a frozen core, and on our test molecules r²SCAN's 2p shifts of Al, Si, P and S were on average 6 to 7% larger than all-electron PySCF's, by up to 0.6 eV, and some metals' were off by as large a share or more. A small shift whose initial- and final-state parts nearly cancel can be off by a larger one. A member with unlike atoms of an element gives the sort that its note names. Unless the quantity names an element, that atom can be of another element from one member to the next, as the one that binds comes first. Outside metals each face has its own zero, its vacuum level, so a change of binding energy between faces includes that of their potentials, and spectra wouldn't show it as it stands. Members can differ in their site and coverage, and their own records have the known errors."], "members": [{"member": "AlMeCl2", "note": "2p3/2 of Al in AlCl2, bonded to 2 Cl, and to Si of the surface; its sort is unchecked against measurements", "r²SCAN": 79.75, "HSE06": 79.79, "PBEsol": 79.49}, {"member": "AlHMe2", "note": "2p3/2 of Al in CH4Al, bonded to H and C, and to 3 Si of the surface; its sort is unchecked against measurements", "r²SCAN": 78.52, "HSE06": 78.55, "PBEsol": 78.4}, {"member": "AlMe2Cl", "note": "2p3/2 of Al in CH3AlCl, bonded to C and Cl, and to 2 Si of the surface; its sort is unchecked against measurements", "r²SCAN": 77.87, "HSE06": 77.83, "PBEsol": 77.8}, {"member": "AlMe3", "note": "2p3/2 of Al in C2H6Al, bonded to 2 C, and to 2 Si of the surface; its sort is unchecked against measurements", "r²SCAN": 77.28, "HSE06": 77.23, "PBEsol": 77.27}, {"member": "AlMe2(OiPr)", "note": "2p3/2 of Al in C4H10AlO, bonded to O and C, and to Si of the surface; its sort is unchecked against measurements", "r²SCAN": 79.26, "HSE06": 79.3, "PBEsol": 79.06}, {"member": "AlEt3", "note": "2p3/2 of Al in C4H10Al, bonded to 2 C, and to 2 Si of the surface; its sort is unchecked against measurements", "r²SCAN": 77.15, "HSE06": 77.11, "PBEsol": 77.15}], "agreement": {"margin": 0.1, "all methods": {"on_each_member's_sign": {"agree": 6, "disagree": 0}, "on_each_pair's_order": {"agree": 15, "disagree": 0}}, "HSE06 against r²SCAN": {"on_each_member's_sign": {"agree": 6, "disagree": 0}, "on_each_pair's_order": {"agree": 15, "disagree": 0}, "mean_difference": -0.00333, "mean_absolute_difference_as_percent_of_the_mean_size": 0.1, "mean_absolute_difference_in_changes_between_members_as_percent_of_their_mean_size": 3.9}, "PBEsol against r²SCAN": {"on_each_member's_sign": {"agree": 6, "disagree": 0}, "on_each_pair's_order": {"agree": 15, "disagree": 0}, "mean_difference": -0.11, "mean_absolute_difference_as_percent_of_the_mean_size": 0.1, "mean_absolute_difference_in_changes_between_members_as_percent_of_their_mean_size": 9.8}}}, {"quantity": "shift of the named atom's line from the free molecule's, in eV", "methods_and_checks": ["Plane-wave PAW DFT in VASP 6.6.1, as the difference of total energies with and without a core hole, corrected on a surface for the hole's periodic images. Each functional takes the same structure, which r²SCAN+rVV10 in our DFT code relaxed, mostly from a learned potential's proposal. Each element's binding energies are tied to one measured line, so the functionals' agreement on their size shows little, and it's their changes between members that test them. The runs have a frozen core, and on our test molecules r²SCAN's 2p shifts of Al, Si, P and S were on average 6 to 7% larger than all-electron PySCF's, by up to 0.6 eV, and some metals' were off by as large a share or more. A small shift whose initial- and final-state parts nearly cancel can be off by a larger one. A member with unlike atoms of an element gives the sort that its note names. Unless the quantity names an element, that atom can be of another element from one member to the next, as the one that binds comes first. Outside metals each face has its own zero, its vacuum level, so a change of binding energy between faces includes that of their potentials, and spectra wouldn't show it as it stands. Members can differ in their site and coverage, and their own records have the known errors."], "members": [{"member": "AlMeCl2", "note": "2p3/2 of Al in AlCl2, bonded to 2 Cl, and to Si of the surface; counted from free AlMeCl2's Al bonded to C and 2 Cl; its sort is unchecked against measurements", "r²SCAN": -1.8, "HSE06": -1.75, "PBEsol": -1.89}, {"member": "AlHMe2", "note": "2p3/2 of Al in CH4Al, bonded to H and C, and to 3 Si of the surface; counted from free AlHMe2's Al bonded to H and 2 C; its sort is unchecked against measurements", "r²SCAN": -1.28, "HSE06": -1.21, "PBEsol": -1.38}, {"member": "AlMe2Cl", "note": "2p3/2 of Al in CH3AlCl, bonded to C and Cl, and to 2 Si of the surface; counted from free AlMe2Cl's Al bonded to 2 C and Cl; its sort is unchecked against measurements", "r²SCAN": -2.58, "HSE06": -2.61, "PBEsol": -2.57}, {"member": "AlMe3", "note": "2p3/2 of Al in C2H6Al, bonded to 2 C, and to 2 Si of the surface; counted from free AlMe3's Al bonded to 3 C; its sort is unchecked against measurements", "r²SCAN": -2.06, "HSE06": -2.07, "PBEsol": -2.05}, {"member": "AlMe2(OiPr)", "note": "2p3/2 of Al in C4H10AlO, bonded to O and C, and to Si of the surface; counted from free AlMe2(OiPr)'s Al bonded to O and 2 C; its sort is unchecked against measurements", "r²SCAN": -0.18, "HSE06": -0.13, "PBEsol": -0.31}, {"member": "AlEt3", "note": "2p3/2 of Al in C4H10Al, bonded to 2 C, and to 2 Si of the surface; counted from free AlEt3's Al bonded to 3 C; its sort is unchecked against measurements", "r²SCAN": -1.75, "HSE06": -1.77, "PBEsol": -1.73}], "agreement": {"margin": 0.1, "all methods": {"on_each_member's_sign": {"agree": 6, "disagree": 0}, "on_each_pair's_order": {"agree": 14, "disagree": 0, "too_close_to_tell": 1}}, "HSE06 against r²SCAN": {"on_each_member's_sign": {"agree": 6, "disagree": 0}, "on_each_pair's_order": {"agree": 14, "disagree": 0, "too_close_to_tell": 1}, "mean_difference": 0.0183, "mean_absolute_difference_as_percent_of_the_mean_size": 2.4, "mean_absolute_difference_in_changes_between_members_as_percent_of_their_mean_size": 5.4}, "PBEsol against r²SCAN": {"on_each_member's_sign": {"agree": 6, "disagree": 0}, "on_each_pair's_order": {"agree": 14, "disagree": 0, "too_close_to_tell": 1}, "mean_difference": -0.0467, "mean_absolute_difference_as_percent_of_the_mean_size": 3.7, "mean_absolute_difference_in_changes_between_members_as_percent_of_their_mean_size": 8.2}}}, {"quantity": "C 1s binding energy from the clean face's vacuum level, in eV", "methods_and_checks": ["Plane-wave PAW DFT in VASP 6.6.1, as the difference of total energies with and without a core hole, corrected on a surface for the hole's periodic images. Each functional takes the same structure, which r²SCAN+rVV10 in our DFT code relaxed, mostly from a learned potential's proposal. Each element's binding energies are tied to one measured line, so the functionals' agreement on their size shows little, and it's their changes between members that test them. The runs have a frozen core, and on our test molecules r²SCAN's 2p shifts of Al, Si, P and S were on average 6 to 7% larger than all-electron PySCF's, by up to 0.6 eV, and some metals' were off by as large a share or more. A small shift whose initial- and final-state parts nearly cancel can be off by a larger one. A member with unlike atoms of an element gives the sort that its note names. Unless the quantity names an element, that atom can be of another element from one member to the next, as the one that binds comes first. Outside metals each face has its own zero, its vacuum level, so a change of binding energy between faces includes that of their potentials, and spectra wouldn't show it as it stands. Members can differ in their site and coverage, and their own records have the known errors."], "members": [{"member": "AlMeCl2", "note": "1s of C in CH3, bonded to 3 H, and to Si of the surface; its sort is unchecked against measurements", "r²SCAN": 288.85, "HSE06": 288.84, "PBEsol": 288.85}, {"member": "AlHMe2", "note": "1s of C in CH3, bonded to 3 H, and to Si of the surface; its sort is unchecked against measurements", "r²SCAN": 288.88, "HSE06": 288.87, "PBEsol": 288.86}, {"member": "AlMe2Cl", "note": "1s of C in CH3, bonded to 3 H, and to Si of the surface; its sort is unchecked against measurements", "r²SCAN": 288.72, "HSE06": 288.71, "PBEsol": 288.71}, {"member": "AlMe3", "note": "1s of C in CH3, bonded to 3 H, and to Si of the surface; its sort is unchecked against measurements", "r²SCAN": 288.92, "HSE06": 288.91, "PBEsol": 288.9}, {"member": "AlMe2(OiPr)", "note": "1s of C in CH3, bonded to 3 H, and to Si of the surface; its sort is unchecked against measurements", "r²SCAN": 289.04, "HSE06": 289.03, "PBEsol": 289.02}, {"member": "AlEt3", "note": "1s of C in C2H5, bonded to 2 H and C, and to Si of the surface; its sort is unchecked against measurements", "r²SCAN": 288.97, "HSE06": 288.97, "PBEsol": 288.99}], "agreement": {"margin": 0.1, "all methods": {"on_each_member's_sign": {"agree": 6, "disagree": 0}, "on_each_pair's_order": {"agree": 9, "disagree": 0, "too_close_to_tell": 6}}, "HSE06 against r²SCAN": {"on_each_member's_sign": {"agree": 6, "disagree": 0}, "on_each_pair's_order": {"agree": 9, "disagree": 0, "too_close_to_tell": 6}, "mean_difference": -0.00833, "mean_absolute_difference_as_percent_of_the_mean_size": 0.0, "mean_absolute_difference_in_changes_between_members_as_percent_of_their_mean_size": 2.5}, "PBEsol against r²SCAN": {"on_each_member's_sign": {"agree": 6, "disagree": 0}, "on_each_pair's_order": {"agree": 9, "disagree": 0, "too_close_to_tell": 6}, "mean_difference": -0.00833, "mean_absolute_difference_as_percent_of_the_mean_size": 0.0, "mean_absolute_difference_in_changes_between_members_as_percent_of_their_mean_size": 13.5}}}, {"quantity": "Cl 2p3/2 binding energy from the clean face's vacuum level, in eV", "methods_and_checks": ["Plane-wave PAW DFT in VASP 6.6.1, as the difference of total energies with and without a core hole, corrected on a surface for the hole's periodic images. Each functional takes the same structure, which r²SCAN+rVV10 in our DFT code relaxed, mostly from a learned potential's proposal. Each element's binding energies are tied to one measured line, so the functionals' agreement on their size shows little, and it's their changes between members that test them. The runs have a frozen core, and on our test molecules r²SCAN's 2p shifts of Al, Si, P and S were on average 6 to 7% larger than all-electron PySCF's, by up to 0.6 eV, and some metals' were off by as large a share or more. A small shift whose initial- and final-state parts nearly cancel can be off by a larger one. A member with unlike atoms of an element gives the sort that its note names. Unless the quantity names an element, that atom can be of another element from one member to the next, as the one that binds comes first. Outside metals each face has its own zero, its vacuum level, so a change of binding energy between faces includes that of their potentials, and spectra wouldn't show it as it stands. Members can differ in their site and coverage, and their own records have the known errors."], "members": [{"member": "AlMeCl2", "note": "2p3/2 of Cl in AlCl2, bonded to Al; its sort is unchecked against measurements", "r²SCAN": 204.58, "HSE06": 204.56, "PBEsol": 204.49}, {"member": "AlMe2Cl", "note": "2p3/2 of Cl in CH3AlCl, bonded to Al; its sort is unchecked against measurements", "r²SCAN": 203.36, "HSE06": 203.29, "PBEsol": 203.37}], "agreement": {"margin": 0.1, "all methods": {"on_each_member's_sign": {"agree": 2, "disagree": 0}, "on_each_pair's_order": {"agree": 1, "disagree": 0}}, "HSE06 against r²SCAN": {"on_each_member's_sign": {"agree": 2, "disagree": 0}, "on_each_pair's_order": {"agree": 1, "disagree": 0}, "mean_difference": -0.045, "mean_absolute_difference_as_percent_of_the_mean_size": 0.0, "mean_absolute_difference_in_changes_between_members_as_percent_of_their_mean_size": 4.1}, "PBEsol against r²SCAN": {"on_each_member's_sign": {"agree": 2, "disagree": 0}, "on_each_pair's_order": {"agree": 1, "disagree": 0}, "mean_difference": -0.04, "mean_absolute_difference_as_percent_of_the_mean_size": 0.0, "mean_absolute_difference_in_changes_between_members_as_percent_of_their_mean_size": 8.2}}}, {"quantity": "shift from the substrate's own line, of a surface atom that the species has changed, in eV", "methods_and_checks": ["Plane-wave PAW DFT in VASP 6.6.1, as the difference of total energies with and without a core hole, corrected on a surface for the hole's periodic images. Each functional takes the same structure, which r²SCAN+rVV10 in our DFT code relaxed, mostly from a learned potential's proposal. Each element's binding energies are tied to one measured line, so the functionals' agreement on their size shows little, and it's their changes between members that test them. The runs have a frozen core, and on our test molecules r²SCAN's 2p shifts of Al, Si, P and S were on average 6 to 7% larger than all-electron PySCF's, by up to 0.6 eV, and some metals' were off by as large a share or more. A small shift whose initial- and final-state parts nearly cancel can be off by a larger one. A member with unlike atoms of an element gives the sort that its note names. Unless the quantity names an element, that atom can be of another element from one member to the next, as the one that binds comes first. Outside metals each face has its own zero, its vacuum level, so a change of binding energy between faces includes that of their potentials, and spectra wouldn't show it as it stands. Members can differ in their site and coverage, and their own records have the known errors."], "members": [{"member": "AlMeCl2", "note": "2p3/2 of surface Si bonded to 3 Si, and to C of the species; its sort is unchecked against measurements", "r²SCAN": 0.23, "HSE06": 0.23, "PBEsol": 0.21}, {"member": "AlHMe2", "note": "2p3/2 of surface Si bonded to 3 Si, and to C of the species; its sort is unchecked against measurements", "r²SCAN": -0.08, "HSE06": -0.1, "PBEsol": -0.09}, {"member": "AlMe2Cl", "note": "2p3/2 of surface Si bonded to 3 Si, and to C of the species; its sort is unchecked against measurements", "r²SCAN": 0.2, "HSE06": 0.2, "PBEsol": 0.17}, {"member": "AlMe3", "note": "2p3/2 of surface Si bonded to 3 Si, and to C of the species; its sort is unchecked against measurements", "r²SCAN": 0.23, "HSE06": 0.23, "PBEsol": 0.19}, {"member": "AlMe2(OiPr)", "note": "2p3/2 of surface Si bonded to 3 Si, and to O of the species; its sort is unchecked against measurements", "r²SCAN": 0.98, "HSE06": 1.0, "PBEsol": 0.89}, {"member": "AlEt3", "note": "2p3/2 of surface Si bonded to 3 Si, and to C of the species; its sort is unchecked against measurements", "r²SCAN": 0.15, "HSE06": 0.17, "PBEsol": 0.12}], "agreement": {"margin": 0.1, "all methods": {"on_each_member's_sign": {"agree": 5, "disagree": 0, "too_close_to_tell": 1}, "on_each_pair's_order": {"agree": 9, "disagree": 0, "too_close_to_tell": 6}}, "HSE06 against r²SCAN": {"on_each_member's_sign": {"agree": 5, "disagree": 0, "too_close_to_tell": 1}, "on_each_pair's_order": {"agree": 9, "disagree": 0, "too_close_to_tell": 6}, "mean_difference": 0.00333, "mean_absolute_difference_as_percent_of_the_mean_size": 3.2, "mean_absolute_difference_in_changes_between_members_as_percent_of_their_mean_size": 4.7}, "PBEsol against r²SCAN": {"on_each_member's_sign": {"agree": 5, "disagree": 0, "too_close_to_tell": 1}, "on_each_pair's_order": {"agree": 9, "disagree": 0, "too_close_to_tell": 6}, "mean_difference": -0.0367, "mean_absolute_difference_as_percent_of_the_mean_size": 11.8, "mean_absolute_difference_in_changes_between_members_as_percent_of_their_mean_size": 8.3}}}]}